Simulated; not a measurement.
{"formula": "KBiO2", "space_group": "C2/c", "property": "refractive index and optical absorption", "method": {"name": "r²SCAN by independent particles, moved to HSE06's gap, without excitons, local fields, phonons or spin–orbit coupling", "program": "dft", "known_error": "In our tests on 54 crystals with direct gaps over 1.2 eV, it missed the refractive index measured below the gap by 3% on average, while Abbe numbers were about a quarter too high, and absorption near the edge was often only half the measured."}, "notes": ["If p, d or f levels of Bi form a band edge, spin–orbit coupling mixes them, which can brighten a weak or forbidden transition, though not one that parity forbids, and can shrink the spread between polarisations.", "The onsets share the error of HSE06's gap. In our tests on 150 semiconductors to which it gave 1 to 4 eV, HSE06 missed the measured gap by 0.3 eV on average, and was up to about 1 eV too narrow in ionic ones.", "Coordinates of k are in the reciprocal axes of the conventional cell."], "caution": "The crystal's structure or ground state is in some doubt; see the notes after the results.", "values": {"refractive_index_at_long_wavelengths": 2.03, "electronic_permittivity": 4.11, "refractive_index_at_589_nm": 2.11, "refractive_index_at_589_nm_by_polarisation": {"along b": 2.02, "at 17° from c": 2.08, "at 60° from a": 2.22}, "birefringence_at_long_wavelengths": 0.168, "birefringence_at_589_nm": 0.198, "abbe_number": null, "onset_of_direct_absorption_at_1_per_μm_eV": 3.55, "onset_above_band_gap_eV": 0.83, "onset_of_direct_absorption_at_10_per_μm_eV": 4.14, "direct_absorption_at_589_nm_per_μm": 0, "efficiency_of_an_ideal_solar_cell_0.5_μm_thick_by_direct_absorption_percent": 2.4}, "structure": {"cell": {"a": 7.855, "b": 7.963, "c": 6.602, "beta": 132.21}, "sites": [["K", "4e", 0, 0.1195, 0.25], ["Bi", "4e", 0, 0.6449, 0.25], ["O", "8f", 0.2167, 0.1854, 0.7768]], "relaxed_in": "r²SCAN", "starting_structure": "a measured one from the Crystallography Open Database"}, "ground_state": {"method": "r²SCAN", "program": "dft", "energy_above_hull_meV_per_atom": 0, "magnetic_order": "none"}, "notes_on_the_results": {"notes": ["Every transition is moved up by 0.57 eV, which makes the least direct gap 2.72 eV, as in HSE06. That is also its band gap.", "The transition across r²SCAN's least direct gap, at the zone-boundary point k = (0, 1, 0), is forbidden or nearly so: its Kane energy 2|p|²/m is under 0.01 eV. The first transition at that point whose mean Kane energy is 1 eV or more lies 0.86 eV higher.", "Direct absorption that is under 1 per μm, but can still matter in a thick piece, begins at the least direct gap of 2.72 eV.", "Some polarisation reaches 1 per μm at 3.41 eV, and at 3.65 eV all of them do, a spread of 0.24 eV. The first polarisation lies along b and the last at 18° from a, 90° apart.", "Up to 10 eV, the mean ε₂, smoothed, has peaks of 5.5 at 6.1 eV and 2.6 at 9.3 eV.", "The mean index rises by 0.0683 from 656 to 486 nm, for an Abbe number of 16.3, which doesn't count, since the crystal absorbs at or near those wavelengths.", "Sunlight (AM1.5G) offers 3.8 mA/cm² above the band gap of 2.72 eV, of which a film 500 nm thick on a mirror, with no reflection at its front, absorbs 1.1. With only the radiative loss of a perfect absorber with that gap, a film's efficiency would be 2.4%.", "The remaining notes are on the crystal's structure and ground state.", "Its cell's c ends 11% longer than in the measured structure from which it began, which is beyond the usual error.", "Without spin–orbit coupling, a wide gap in r²SCAN of an oxide of Bi is typically within about 10% of the measured edge of absorption."]}, "run_times": {"this_property": ["HSE06 single point with band energies (8 atoms, 60 k-points, bands at 2 k-points): 13 s on 16 vCPUs (Intel Xeon).", "r²SCAN single point with independent-particle optics, 2 runs (8 atoms, 5×5×5 k-mesh): 7 s (1 k-point for the optics, 14 empty bands) and 89 s (31 empty bands) on 4 vCPUs (AMD EPYC).", "Together these used 9.9 vCPU-minutes."]}}